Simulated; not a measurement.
{"material": "In₀.₆₈₇₅Al₀.₃₁₂₅P/ZnS₀.₁₂₅Se₀.₈₇₅ on GaAs(110)", "family": "junctions between semiconductors of different families", "design": {"substrate": "GaAs", "face": "110", "first": "In0.6875Al0.3125P", "second": "ZnS0.125Se0.875"}, "junction": "In₀.₆₈₇₅Al₀.₃₁₂₅P/ZnS₀.₁₂₅Se₀.₈₇₅ on GaAs(110)", "substrate": "GaAs", "face": "110", "method": "VASP. Each layer is strained to the substrate's lattice and relaxed in r²SCAN+rVV10. Its band edges are HSE06's, plus the shift that spin–orbit coupling gives the valence edge in r²SCAN. A superlattice of the two, relaxed in r²SCAN, lines them up. An alloy's conduction edge is the centre of its lowest unfolded valley. Its valence edge comes from the centre of its cell's three top levels, split again by the standard three-band formula, with its parents' calculated splitting under this strain and the cell's own strength of spin–orbit coupling.", "check_against_measurements": {"summary": "Against 14 measured junctions between families, the barrier for holes missed by 0.38 eV on average and by up to 0.75. Ten have germanium or its tin alloy as one side, six of them from one laboratory, and all ten steps came out too large in size. Only two join a III–V to a II–VI, and both came out about 0.2 eV too small. The other two, with silicon and copper chloride, came out 0.6 eV too small, and silicon-rich layers were left out of these rules after that was seen. Ten were measured on (001), where the offset depends on the interface's make-up, and all were calculated on (110). Barriers for electrons missed by 0.34 on average, their changes were no better than predicting none, and the gaps weren't scored.", "properties": {"barrier for holes": {"bar": "missed, with values 0.38 eV off on average against a bar of 0.34, though its error in a change is 0.17 where predicting no change has 0.49", "least_change_taken_as_resolved": "0.65 eV"}}, "failed": {"barrier for electrons": "an error in a change of 0.34 eV, against a bar of 0.17 and 0.33 for predicting no change"}}, "limits": "The atoms are at rest and the interfaces abrupt. Each layer is taken as coherent and uniform, whether or not it could be grown so. This method's gaps are mostly too small, by up to about 0.3 eV in cubic III–V compounds, 0.5 in cubic II–VI ones and 0.9 in ZnO, so it can close a narrow gap that is really open. Real interfaces between families mix and dope each other, which is left out. Against the centre of the top levels in cells of 256 atoms, in r²SCAN without spin–orbit coupling, an alloy's valence edge was mostly within 0.04 eV, but up to 0.12 too low in alloys of very unlike anions, whose highest, partly localised level lay up to 0.18 above it. The small cell also mixes the valleys, so the conduction edge can lie 0.3 eV above the cell's lowest level, and is then uncertain by about 0.1.", "definition": "A barrier is the step in energy that a carrier meets in passing from the first layer into the second, as the mean of the superlattice's two interfaces. For electrons it is the second layer's conduction edge less the first's, and for holes the first layer's valence edge less the second's.", "barriers_eV": {"HSE06": {"electrons": -0.149, "holes": 0.564}, "HSE06 with spin–orbit coupling": {"electrons": -0.149, "holes": 0.479}}, "alignment_as_calculated": "of type II, with electrons in the second layer and holes in the first, whose edges lie 1.86 eV apart, though its smaller barrier is near enough to zero for the method's error to change the type", "first_layer": {"material": "In0.6875Al0.3125P", "cell": "one special quasirandom structure of 32 atoms", "unstrained_a_by_Vegards_law_A": 5.753, "mean_strain_in_plane_percent": -1.77, "strain_along_growth_axis_percent": 1.13, "mean_tensile_stress_in_plane_GPa": -2.6, "mean_bond_lengths_A": {"Al–P": 2.374, "In–P": 2.519}, "band_gap_eV": {"HSE06": 2.018, "HSE06 with spin–orbit coupling": 2.006}, "HSE06_valleys_above_conduction_edge_eV": {"X": [0.2, 0.2, 0.0], "Δ": [0.29, 0.29, 0.1], "Γ": [0.14], "L": [0.64, 0.63, 0.38, 0.36]}, "splitting_of_top_two_valence_bands_from_its_parents_under_this_strain_eV": 0.068, "small_cells_own_highest_level_above_the_valence_edge_eV": 0.011, "structure_before_relaxing": {"cell_A": [[7.992, 0.0, 0.0], [0.0, 11.302, 0.0], [0.0, 0.0, 8.224]], "symbols": ["In", "P", "In", "P", "Al", "P", "In", "P", "In", "P", "In", "P", "In", "P", "Al", "P", "In", "P", "In", "P", "In", "P", "In", "P", "In", "P", "Al", "P", "Al", "P", "Al", "P"], "positions_A": [[0.0, 0.0, 1.028], [0.0, 1.413, 3.084], [1.998, 2.826, 3.084], [1.998, 4.238, 1.028], [0.0, 0.0, 5.14], [0.0, 1.413, 7.196], [1.998, 2.826, 7.196], [1.998, 4.238, 5.14], [0.0, 5.651, 1.028], [0.0, 7.064, 3.084], [1.998, 8.476, 3.084], [1.998, 9.889, 1.028], [0.0, 5.651, 5.14], [0.0, 7.064, 7.196], [1.998, 8.476, 7.196], [1.998, 9.889, 5.14], [3.996, 0.0, 1.028], [3.996, 1.413, 3.084], [5.994, 2.826, 3.084], [5.994, 4.238, 1.028], [3.996, 0.0, 5.14], [3.996, 1.413, 7.196], [5.994, 2.826, 7.196], [5.994, 4.238, 5.14], [3.996, 5.651, 1.028], [3.996, 7.064, 3.084], [5.994, 8.476, 3.084], [5.994, 9.889, 1.028], [3.996, 5.651, 5.14], [3.996, 7.064, 7.196], [5.994, 8.476, 7.196], [5.994, 9.889, 5.14]]}, "structure_after_relaxing": {"cell_A": [[7.992, 0.0, 0.0], [0.0, 11.302, 0.0], [0.0, 0.0, 8.228]], "symbols": ["In", "P", "In", "P", "Al", "P", "In", "P", "In", "P", "In", "P", "In", "P", "Al", "P", "In", "P", "In", "P", "In", "P", "In", "P", "In", "P", "Al", "P", "Al", "P", "Al", "P"], "positions_A": [[-0.023, -0.066, 1.012], [0.001, 1.275, 3.198], [1.989, 2.84, 3.123], [1.989, 4.253, 1.03], [-0.02, -0.07, 5.159], [-0.012, 1.305, 7.085], [1.987, 2.848, 7.163], [2.096, 4.37, 5.141], [-0.014, 5.749, 1.007], [-0.098, 7.146, 3.084], [2.006, 8.5, 3.122], [2.007, 9.753, 0.925], [-0.014, 5.748, 5.161], [0.0, 7.232, 7.198], [2.002, 8.486, 7.166], [1.9, 9.87, 5.25], [4.018, -0.072, 1.012], [3.993, 1.342, 3.087], [6.001, 2.833, 3.125], [6.003, 4.226, 1.025], [4.018, -0.073, 5.16], [4.003, 1.374, 7.2], [6.002, 2.846, 7.165], [5.894, 4.343, 5.152], [4.012, 5.757, 1.008], [4.096, 7.082, 3.196], [5.99, 8.487, 3.118], [5.982, 9.664, 1.03], [4.011, 5.747, 5.156], [3.998, 7.167, 7.083], [5.992, 8.487, 7.168], [6.093, 9.78, 5.143]]}}, "second_layer": {"material": "ZnS0.125Se0.875", "cell": "one special quasirandom structure of 32 atoms", "unstrained_a_by_Vegards_law_A": 5.613, "mean_strain_in_plane_percent": 0.68, "strain_along_growth_axis_percent": -0.49, "mean_tensile_stress_in_plane_GPa": 0.9, "mean_bond_lengths_A": {"Zn–S": 2.36, "Zn–Se": 2.449}, "band_gap_eV": {"HSE06": 2.432, "HSE06 with spin–orbit coupling": 2.336}, "HSE06_valleys_above_conduction_edge_eV": {"Γ": [0.0], "L": [1.19, 1.2, 1.29, 1.29], "X": [1.39, 1.38, 1.39], "Δ": [1.52, 1.51, 1.51]}, "splitting_of_top_two_valence_bands_from_its_parents_under_this_strain_eV": 0.048, "small_cells_own_highest_level_above_the_valence_edge_eV": 0.002, "structure_before_relaxing": {"cell_A": [[7.992, 0.0, 0.0], [0.0, 11.302, 0.0], [0.0, 0.0, 7.906]], "symbols": ["Zn", "S", "Zn", "Se", "Zn", "Se", "Zn", "S", "Zn", "Se", "Zn", "Se", "Zn", "Se", "Zn", "Se", "Zn", "Se", "Zn", "Se", "Zn", "Se", "Zn", "Se", "Zn", "Se", "Zn", "Se", "Zn", "Se", "Zn", "Se"], "positions_A": [[0.0, 0.0, 0.988], [0.0, 1.413, 2.965], [1.998, 2.826, 2.965], [1.998, 4.238, 0.988], [0.0, 0.0, 4.941], [0.0, 1.413, 6.918], [1.998, 2.826, 6.918], [1.998, 4.238, 4.941], [0.0, 5.651, 0.988], [0.0, 7.064, 2.965], [1.998, 8.476, 2.965], [1.998, 9.889, 0.988], [0.0, 5.651, 4.941], [0.0, 7.064, 6.918], [1.998, 8.476, 6.918], [1.998, 9.889, 4.941], [3.996, 0.0, 0.988], [3.996, 1.413, 2.965], [5.994, 2.826, 2.965], [5.994, 4.238, 0.988], [3.996, 0.0, 4.941], [3.996, 1.413, 6.918], [5.994, 2.826, 6.918], [5.994, 4.238, 4.941], [3.996, 5.651, 0.988], [3.996, 7.064, 2.965], [5.994, 8.476, 2.965], [5.994, 9.889, 0.988], [3.996, 5.651, 4.941], [3.996, 7.064, 6.918], [5.994, 8.476, 6.918], [5.994, 9.889, 4.941]]}, "structure_after_relaxing": {"cell_A": [[7.992, 0.0, 0.0], [0.0, 11.302, 0.0], [0.0, 0.0, 7.899]], "symbols": ["Zn", "S", "Zn", "Se", "Zn", "Se", "Zn", "S", "Zn", "Se", "Zn", "Se", "Zn", "Se", "Zn", "Se", "Zn", "Se", "Zn", "Se", "Zn", "Se", "Zn", "Se", "Zn", "Se", "Zn", "Se", "Zn", "Se", "Zn", "Se"], "positions_A": [[0.01, 0.064, 1.053], [0.014, 1.436, 2.972], [1.937, 2.821, 3.023], [1.991, 4.221, 0.999], [0.003, 0.054, 4.876], [0.014, 1.43, 6.906], [1.993, 2.875, 6.849], [1.988, 4.223, 4.923], [0.005, 5.642, 0.988], [0.008, 7.052, 2.975], [1.998, 8.471, 2.963], [1.983, 9.909, 0.995], [0.063, 5.586, 4.935], [0.006, 7.048, 6.898], [1.986, 8.479, 6.911], [1.986, 9.913, 4.93], [3.983, 0.007, 0.991], [3.985, 1.442, 2.97], [6.059, 2.765, 2.966], [6.003, 4.226, 1.001], [3.996, -0.001, 4.934], [3.983, 1.437, 6.905], [5.999, 2.82, 6.909], [6.001, 4.232, 4.924], [3.993, 5.633, 0.994], [3.988, 7.052, 2.975], [5.994, 8.462, 2.97], [6.005, 9.915, 0.996], [3.93, 5.576, 4.929], [3.987, 7.052, 6.898], [6.004, 8.472, 6.906], [6.008, 9.915, 4.93]]}}, "superlattice_before_relaxing": {"cell_A": [[7.992, 0.0, 0.0], [0.0, 11.302, 0.0], [0.0, 0.0, 32.255]], "symbols": ["In", "P", "In", "P", "Al", "P", "In", "P", "In", "P", "In", "P", "In", "P", "Al", "P", "In", "P", "In", "P", "In", "P", "In", "P", "In", "P", "Al", "P", "Al", "P", "Al", "P", "In", "P", "In", "P", "Al", "P", "In", "P", "In", "P", "In", "P", "In", "P", "Al", "P", "In", "P", "In", "P", "In", "P", "In", "P", "In", "P", "Al", "P", "Al", "P", "Al", "P", "Zn", "S", "Zn", "Se", "Zn", "Se", "Zn", "S", "Zn", "Se", "Zn", "Se", "Zn", "Se", "Zn", "Se", "Zn", "Se", "Zn", "Se", "Zn", "Se", "Zn", "Se", "Zn", "Se", "Zn", "Se", "Zn", "Se", "Zn", "Se", "Zn", "S", "Zn", "Se", "Zn", "Se", "Zn", "S", "Zn", "Se", "Zn", "Se", "Zn", "Se", "Zn", "Se", "Zn", "Se", "Zn", "Se", "Zn", "Se", "Zn", "Se", "Zn", "Se", "Zn", "Se", "Zn", "Se", "Zn", "Se"], "positions_A": [[7.968, 11.236, 1.012], [0.001, 1.275, 3.198], [1.989, 2.84, 3.123], [1.989, 4.253, 1.03], [7.972, 11.232, 5.159], [7.98, 1.305, 7.085], [1.987, 2.848, 7.163], [2.096, 4.37, 5.141], [7.978, 5.749, 1.007], [7.894, 7.146, 3.084], [2.006, 8.5, 3.122], [2.007, 9.753, 0.925], [7.977, 5.748, 5.161], [0.0, 7.232, 7.198], [2.002, 8.486, 7.166], [1.9, 9.87, 5.25], [4.018, 11.23, 1.012], [3.993, 1.342, 3.087], [6.001, 2.833, 3.125], [6.003, 4.226, 1.025], [4.018, 11.229, 5.16], [4.003, 1.374, 7.2], [6.002, 2.846, 7.165], [5.894, 4.343, 5.152], [4.012, 5.757, 1.008], [4.096, 7.082, 3.196], [5.99, 8.487, 3.118], [5.982, 9.664, 1.03], [4.011, 5.747, 5.156], [3.998, 7.167, 7.083], [5.992, 8.487, 7.168], [6.093, 9.78, 5.143], [7.968, 11.236, 9.24], [0.001, 1.275, 11.426], [1.989, 2.84, 11.351], [1.989, 4.253, 9.258], [7.972, 11.232, 13.388], [7.98, 1.305, 15.314], [1.987, 2.848, 15.391], [2.096, 4.37, 13.37], [7.978, 5.749, 9.235], [7.894, 7.146, 11.312], [2.006, 8.5, 11.35], [2.007, 9.753, 9.153], [7.977, 5.748, 13.39], [0.0, 7.232, 15.426], [2.002, 8.486, 15.394], [1.9, 9.87, 13.479], [4.018, 11.23, 9.241], [3.993, 1.342, 11.315], [6.001, 2.833, 11.354], [6.003, 4.226, 9.253], [4.018, 11.229, 13.388], [4.003, 1.374, 15.428], [6.002, 2.846, 15.393], [5.894, 4.343, 13.381], [4.012, 5.757, 9.237], [4.096, 7.082, 11.424], [5.99, 8.487, 11.346], [5.982, 9.664, 9.258], [4.011, 5.747, 13.384], [3.998, 7.167, 15.311], [5.992, 8.487, 15.397], [6.093, 9.78, 13.372], [0.01, 0.064, 17.509], [0.014, 1.436, 19.429], [1.937, 2.821, 19.479], [1.991, 4.221, 17.455], [0.003, 0.054, 21.332], [0.014, 1.43, 23.362], [1.993, 2.875, 23.306], [1.988, 4.223, 21.38], [0.005, 5.642, 17.445], [0.008, 7.052, 19.432], [1.998, 8.471, 19.42], [1.983, 9.909, 17.451], [0.063, 5.586, 21.391], [0.006, 7.048, 23.354], [1.986, 8.479, 23.367], [1.986, 9.913, 21.386], [3.983, 0.007, 17.447], [3.985, 1.442, 19.426], [6.059, 2.765, 19.423], [6.003, 4.226, 17.458], [3.996, 11.301, 21.391], [3.983, 1.437, 23.361], [5.999, 2.82, 23.366], [6.001, 4.232, 21.38], [3.993, 5.633, 17.45], [3.988, 7.052, 19.432], [5.994, 8.462, 19.426], [6.005, 9.915, 17.452], [3.93, 5.576, 21.385], [3.987, 7.052, 23.355], [6.004, 8.472, 23.362], [6.008, 9.915, 21.386], [0.01, 0.064, 25.409], [0.014, 1.436, 27.328], [1.937, 2.821, 27.379], [1.991, 4.221, 25.355], [0.003, 0.054, 29.232], [0.014, 1.43, 31.262], [1.993, 2.875, 31.205], [1.988, 4.223, 29.279], [0.005, 5.642, 25.344], [0.008, 7.052, 27.331], [1.998, 8.471, 27.319], [1.983, 9.909, 25.351], [0.063, 5.586, 29.291], [0.006, 7.048, 31.254], [1.986, 8.479, 31.267], [1.986, 9.913, 29.286], [3.983, 0.007, 25.347], [3.985, 1.442, 27.326], [6.059, 2.765, 27.322], [6.003, 4.226, 25.357], [3.996, 11.301, 29.29], [3.983, 1.437, 31.261], [5.999, 2.82, 31.265], [6.001, 4.232, 29.28], [3.993, 5.633, 25.35], [3.988, 7.052, 27.331], [5.994, 8.462, 27.326], [6.005, 9.915, 25.352], [3.93, 5.576, 29.285], [3.987, 7.052, 31.254], [6.004, 8.472, 31.262], [6.008, 9.915, 29.286]]}, "superlattice_after_relaxing": {"cell_A": [[7.992, 0.0, 0.0], [0.0, 11.302, 0.0], [0.0, 0.0, 32.255]], "symbols": ["In", "P", "In", "P", "Al", "P", "In", "P", "In", "P", "In", "P", "In", "P", "Al", "P", "In", "P", "In", "P", "In", "P", "In", "P", "In", "P", "Al", "P", "Al", "P", "Al", "P", "In", "P", "In", "P", "Al", "P", "In", "P", "In", "P", "In", "P", "In", "P", "Al", "P", "In", "P", "In", "P", "In", "P", "In", "P", "In", "P", "Al", "P", "Al", "P", "Al", "P", "Zn", "S", "Zn", "Se", "Zn", "Se", "Zn", "S", "Zn", "Se", "Zn", "Se", "Zn", "Se", "Zn", "Se", "Zn", "Se", "Zn", "Se", "Zn", "Se", "Zn", "Se", "Zn", "Se", "Zn", "Se", "Zn", "Se", "Zn", "Se", "Zn", "S", "Zn", "Se", "Zn", "Se", "Zn", "S", "Zn", "Se", "Zn", "Se", "Zn", "Se", "Zn", "Se", "Zn", "Se", "Zn", "Se", "Zn", "Se", "Zn", "Se", "Zn", "Se", "Zn", "Se", "Zn", "Se", "Zn", "Se"], "positions_A": [[7.97, 11.236, 1.169], [-0.002, 1.324, 3.292], [1.988, 2.871, 3.123], [1.993, 4.179, 0.962], [7.974, 11.243, 5.219], [7.979, 1.321, 7.133], [1.989, 2.861, 7.172], [2.096, 4.393, 5.153], [7.972, 5.636, 1.087], [7.893, 7.154, 3.078], [2.002, 8.528, 3.136], [1.998, 9.798, 0.959], [7.978, 5.775, 5.18], [-0.0, 7.243, 7.229], [1.999, 8.501, 7.203], [1.896, 9.873, 5.283], [4.009, 11.244, 1.08], [3.991, 1.375, 3.129], [5.997, 2.867, 3.142], [5.992, 4.14, 0.969], [4.015, 11.233, 5.187], [4.003, 1.384, 7.224], [6.0, 2.861, 7.182], [5.891, 4.371, 5.175], [4.01, 5.641, 1.172], [4.093, 7.105, 3.245], [5.991, 8.51, 3.158], [5.981, 9.708, 1.107], [4.007, 5.773, 5.204], [3.996, 7.184, 7.128], [5.992, 8.5, 7.207], [6.097, 9.788, 5.187], [7.97, 11.252, 9.285], [0.002, 1.292, 11.466], [1.99, 2.857, 11.37], [1.99, 4.261, 9.273], [7.975, 11.245, 13.426], [7.984, 1.285, 15.37], [1.996, 2.793, 15.323], [2.097, 4.399, 13.385], [7.979, 5.757, 9.267], [7.894, 7.15, 11.349], [2.006, 8.507, 11.375], [2.007, 9.771, 9.186], [7.975, 5.78, 13.453], [-0.0, 7.203, 15.534], [1.992, 8.46, 15.384], [1.9, 9.877, 13.503], [4.017, 11.252, 9.277], [3.993, 1.353, 11.361], [6.0, 2.849, 11.38], [6.004, 4.235, 9.276], [4.02, 11.244, 13.446], [4.0, 1.338, 15.525], [5.995, 2.797, 15.355], [5.891, 4.366, 13.407], [4.011, 5.763, 9.271], [4.098, 7.093, 11.449], [5.992, 8.494, 11.354], [5.982, 9.684, 9.283], [4.012, 5.781, 13.424], [3.998, 7.153, 15.372], [6.003, 8.461, 15.341], [6.097, 9.791, 13.365], [0.009, 0.074, 17.358], [0.017, 1.401, 19.344], [1.937, 2.802, 19.454], [1.988, 4.303, 17.497], [0.005, 0.046, 21.275], [0.014, 1.41, 23.321], [1.994, 2.854, 23.292], [1.988, 4.194, 21.362], [0.009, 5.768, 17.354], [0.012, 7.038, 19.446], [2.002, 8.436, 19.407], [1.991, 9.855, 17.406], [0.066, 5.558, 21.384], [0.009, 7.041, 23.329], [1.991, 8.471, 23.329], [1.993, 9.911, 21.345], [3.989, -0.0, 17.391], [3.989, 1.42, 19.389], [6.066, 2.748, 19.392], [6.009, 4.319, 17.497], [4.006, 11.296, 21.36], [3.988, 1.422, 23.335], [6.003, 2.804, 23.347], [6.004, 4.204, 21.356], [3.992, 5.766, 17.269], [3.987, 7.025, 19.388], [5.993, 8.419, 19.396], [6.002, 9.855, 17.381], [3.93, 5.548, 21.341], [3.99, 7.036, 23.309], [6.003, 8.464, 23.328], [6.011, 9.903, 21.337], [0.01, 0.046, 25.371], [0.012, 1.419, 27.291], [1.937, 2.8, 27.346], [1.992, 4.212, 25.33], [-0.003, 0.033, 29.192], [0.003, 1.44, 31.213], [1.985, 2.931, 31.258], [1.983, 4.192, 29.252], [0.007, 5.634, 25.315], [0.007, 7.044, 27.298], [1.999, 8.459, 27.29], [1.987, 9.896, 25.317], [0.064, 5.551, 29.233], [0.001, 7.083, 31.144], [1.988, 8.517, 31.294], [1.983, 9.9, 29.257], [3.989, -0.008, 25.315], [3.988, 1.429, 27.287], [6.062, 2.753, 27.292], [6.005, 4.218, 25.329], [3.996, 11.276, 29.237], [3.982, 1.462, 31.176], [5.995, 2.867, 31.301], [6.001, 4.207, 29.253], [3.995, 5.626, 25.314], [3.987, 7.037, 27.305], [5.99, 8.452, 27.33], [6.006, 9.893, 25.334], [3.923, 5.538, 29.245], [3.984, 7.066, 31.185], [5.992, 8.511, 31.356], [6.004, 9.895, 29.305]]}, "run_times": ["r²SCAN+rVV10 relaxation of a strained layer in VASP, 2 runs (32 atoms): 1,548 to 1,736 s each on 16 vCPUs (AMD EPYC).", "r²SCAN and HSE06 levels of a strained layer in VASP, 2 runs (32 atoms): 1,340 to 1,554 s each on 16 vCPUs (AMD EPYC).", "r²SCAN levels of a strained layer, without and with spin–orbit coupling, in VASP, 2 runs (32 atoms): 774 to 823 s each on 16 vCPUs (AMD EPYC).", "r²SCAN relaxation of the superlattice in VASP (128 atoms): 2,854 s on 60 vCPUs (AMD EPYC)."]}